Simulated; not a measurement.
{"formula": "SrMn(SeO4)2", "space_group": "R-3", "property": "surface energy and band edges", "of": {"face": "(0 1 -1 8)", "termination": "O, with half a plane of O at 0.19 Å and O at 0.95 Å beneath it as cut"}, "method": {"name": "r²SCAN+U (U = 1.7 eV on Mn) on a slab", "program": "dft"}, "notes": ["The cut isn't flat, but goes round some atoms.", "The cut breaks 11.6 Sr–O (2.88 to 2.91 Å) and 5.8 Mn–O (2.19 Å) bonds per nm², for the two new faces together.", "With a U, the d or f electrons at a face may have several states, and no other was sought.", "The slab is bare and stoichiometric. A learned potential (PET-OMat) chose its cut and starting positions, from which r²SCAN+U relaxed it, with its middle held.", "The remaining notes are on the crystal's structure and ground state.", "In our tests on oxides of divalent Mn or Ni, the gap in r²SCAN with a U was mostly too narrow, by up to 1.8 eV.", "r²SCAN+U can choose the wrong magnetic order, or give one to a crystal that really has none."], "caution": "Some of these results are doubtful; see the notes after them.", "structure": {"cell": {"a": 5.021, "c": 21.846}, "sites": [["Sr", "3a", 0, 0, 0], ["Mn", "3b", 0, 0, 0.5], ["Se", "6c", 0, 0, 0.2483], ["O", "6c", 0, 0, 0.3237], ["O", "18f", 0.009, 0.3188, 0.7735]], "relaxed_in": "r²SCAN+U (U = 1.7 eV on Mn)", "starting_structure": "a calculated one from the Alexandria database", "slab": {"atoms": 96, "thickness_A": 18.5, "surface_cell": {"a": 5.02, "b": 13.69, "gamma": 90.0}}}, "values": {"surface_energy_J_per_m2": null, "ionisation_energy_eV": null, "electron_affinity_eV": null}, "ground_state": {"method": "r²SCAN+U", "program": "dft", "energy_above_hull_meV_per_atom": 81, "magnetic_order": "ferromagnetic", "kind_of_order_is_decided_in_this_method": false}, "notes_on_the_results": {"notes": ["More than 3.5 Å below the face, neighbouring atoms move 0.6 Å against each other as the slab relaxes, so it may no longer be a piece of this crystal. So its figures are unreliable, and none is given as a value.", "The remaining notes are on the crystal's structure and ground state.", "The magnetic order is undecided, since the lowest states are too close to rank with confidence.", "The gap depends on the order: in r²SCAN+U and on the same k-points, another state, with opposed spins and no net moment, has a gap that is 0.12 eV wider."], "on_the_method": {"known_error": "None applies, since it gives no value."}}, "run_times": {"this_property": ["The learned potential PET-OMat, first guess at the structure, which DFT may not use (12 atoms): 7 s on 4 vCPUs (AMD EPYC).", "The learned potential PET-OMat, screening and relaxations of candidate slabs, 3 runs (at most 96 atoms): from 2.2 min (1 face) to 5.9 min (14 faces) on 16 vCPUs, summing to 11 min.", "r²SCAN+U relaxation in a fixed cell, 6 runs (spin-polarised, cell with vacuum): from 44 s (48 atoms, 8 k-points, 6 steps) to 4.5 min (132 atoms, 4 k-points, 8 steps) on 16 vCPUs (AMD EPYC), summing to 14 min.", "r²SCAN+U single point, 9 runs (spin-polarised): from 13 s (12 atoms, 102 k-points) to 2.5 min (132 atoms, 6 k-points, cell with vacuum) on 16 vCPUs, summing to 9.5 min.", "r²SCAN+U single point, 2 runs (12 atoms, spin-polarised): 19 s (96 k-points) and 28 s (88 k-points) on 4 vCPUs (AMD EPYC).", "r²SCAN+U single point with band energies, 3 runs (spin-polarised, cell with vacuum): from 2.7 min (72 atoms, 12 k-points, bands at 22 k-points) to 5.5 min (132 atoms, 6 k-points, bands at 17 k-points) on 16 vCPUs (AMD EPYC), summing to 12 min.", "r²SCAN+U single point with band energies (12 atoms, 49 k-points, bands at 1 k-point, spin-polarised): 5 s on 4 vCPUs (AMD EPYC).", "HSE06 single point with band energies (12 atoms, 49 k-points, bands at 3 k-points, spin-polarised): 23 s on 16 vCPUs (AMD EPYC).", "HSE06 single point, 2 runs (spin-polarised, cell with vacuum): 2.5 min (48 atoms, 6 k-points) and 3.2 min (84 atoms, 2 k-points) on 16 vCPUs (AMD EPYC).", "Together these used 14 vCPU-hours.", "These runs were for 3 cuts of its faces together."]}}